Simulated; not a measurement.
{"material": "amorphous SiO₂/largely crystalline HfO₂ with an oxide layer of 75% Ge and 25% Sr", "family": "dipole layers between amorphous silica and largely crystalline hafnia", "design": {"dopant": "Ge", "codopant": "Sr", "share": 25}, "added_cations_1e14_per_cm2": {"Ge": 5.44, "Sr": 1.81}, "method": "Learned potentials made this structure. NEP89 quenched the two films, and PET-MAD relaxed them, and then, with every mass set to 25 u, melted the middle of the stack at 5000 K, held it at 3200 K for 4.5 ps, cooled it to 1400 K in 9 ps and then to 100 K, and relaxed it. r²SCAN at 500 eV (PAW, Γ point, dipole correction) then relaxed it for up to 12 steps, towards 0.12 eV/Å. Atoms tagged 0 stayed where the potentials put them, and those tagged 2 moved as one body. The undoped stacks' and crystalline oxides' values were calculated beforehand in the DFT code, with the same PAW files. A threshold shift is the vacuum step of a blank, which is the same stack with a layer of HfO₂, less this stack's.", "check_against_measurements": "This method missed its check: for six elements, differences between mean shifts were 0.32 V off, where 0.25 was allowed and predicting no change gives 0.44. That supports a large change's direction, and not its size. The other quantities are unchecked. No measured shift was compared for Ge. Measured with Sr alone, in other stacks: the most negative of five caps of unknown dose (Kirsch et al., Applied Physics Letters, 2008), whose shifts were 0.25 to 0.6 V in size (Sivasubramani et al., VLSI Symposium 2007).", "limits": "There is no silicon channel, gate metal or fixed charge, and the layer was put at the interface by hand. The potentials have no explicit long-range electrostatics. PET-MAD's energies favour large dipoles more than r²SCAN's do, so it probably exaggerates differences between layers. The slab's free faces can set its gap. The melt's height is fixed by an assumed volume for each oxide, which the added thickness mostly repeats.", "note": "This is one small glass. Its step scatters from glass to glass by 0.6 to 1.2 V, depending on the layer, so only the mean of many is a prediction. A state's shares are as the DFT code divides it among the atoms, and another division would give other shares.", "zero_of_the_shifts": "The blank only adds HfO₂ to HfO₂, which should shift nothing, yet its vacuum step lies 0.26 ± 0.05 V from that of the stack with no layer, for an unknown cause. So the zero of these shifts is unsure by about that much, and those from the blank were mostly more negative than the measured ones.", "threshold_shift_of_all_cells_V": {"mean": -0.5, "standard_error": 0.07, "cells": 128, "mean_from_the_stack_with_no_layer": -0.235}, "r2SCAN": {"vacuum_step_hafnia_less_silica_eV": -0.413, "slab_gap_eV": 3.739, "highest_filled_state_shares": {"O": 0.95, "Si": 0.0, "Hf": 0.05, "Ge": 0.0, "Sr": 0.0}, "lowest_empty_state_shares": {"O": 0.63, "Si": 0.02, "Hf": 0.09, "Ge": 0.25, "Sr": 0.01}, "threshold_shift_V": -1.18, "largest_force_left_eV_per_angstrom": 0.088, "dopants": {"Ge": {"effective_coordination_number": 3.94, "oxygen_bond_angstrom": 1.75, "share_of_its_oxygens_on_Si": 0.16, "share_of_its_oxygens_on_Hf": 0.63}, "Sr": {"effective_coordination_number": 5.88, "oxygen_bond_angstrom": 2.609, "share_of_its_oxygens_on_Si": 0.0, "share_of_its_oxygens_on_Hf": 0.79}}, "Si_O_Si_bridges": 45, "oxygens_on_one_Si": 6, "O_O_bonds": 0}, "structure_from_the_learned_potentials": {"cell_angstrom": [10.5, 10.5, 29.0], "elements": "O O O Si O O Si O O Si Si Si O O Si Si O Si O Si O Si Si Si O O Si O Si O O O Si Si O O Si O O Si O O Si O O O O O O O O O O Si O Si Si O O Si O O O O O O O O Si O O O O O O O Hf Hf Hf Hf Hf Hf O Hf O Hf O O O O Hf O Hf O O O Hf O O Hf O O O O O O Hf Hf O O O O Hf Hf O O O O O O O O O O Hf O O O O O Hf Hf Hf Hf O Hf O Hf O O O O O Hf Ge Ge O O O O O Sr O O O Ge Ge Sr O O Ge Ge O O O O", "tags": "1001000010000011101111011111001000101000010000101111001100011000011101012112222121111112122211222211221111112121212121112122212122112222121212211111111111111111111111", "positions_angstrom": [[1.561, 10.352, 12.887], [1.394, 6.51, 7.381], [8.62, 4.161, 5.123], [1.118, 5.563, 10.302], [8.257, 10.079, 8.663], [5.277, 7.773, 5.595], [3.845, 8.242, 6.163], [9.301, 0.424, 6.562], [4.832, 8.334, 10.164], [4.896, 7.31, 8.874], [1.675, 0.043, 8.749], [8.517, 4.153, 8.251], [9.757, 8.275, 7.295], [2.667, 0.768, 7.712], [7.932, 10.24, 10.247], [7.304, 2.415, 11.039], [8.377, 1.21, 10.811], [6.628, 7.547, 6.449], [4.537, 5.93, 9.645], [2.48, 0.457, 11.704], [3.86, 2.206, 9.683], [8.984, 7.972, 12.3], [4.367, 3.67, 6.166], [5.228, 9.468, 11.279], [6.326, 10.318, 10.438], [10.45, 4.921, 11.23], [8.851, 5.074, 11.069], [0.092, 8.102, 12.587], [2.022, 5.938, 5.998], [6.277, 7.185, 8.016], [8.512, 6.447, 11.863], [3.202, 4.806, 6.032], [3.911, 0.792, 6.701], [8.727, 9.536, 7.213], [6.445, 2.63, 9.649], [3.847, 7.892, 7.767], [1.062, 8.969, 13.602], [3.892, 2.138, 5.743], [4.679, 3.568, 7.755], [0.535, 7.675, 8.101], [0.061, 2.708, 6.292], [8.113, 3.734, 11.614], [7.195, 4.681, 5.794], [7.486, 8.92, 6.381], [1.434, 8.998, 8.345], [0.747, 5.16, 5.281], [9.901, 7.082, 16.802], [3.81, 9.864, 5.92], [0.324, 6.774, 9.49], [8.581, 9.038, 11.133], [8.264, 8.131, 13.743], [4.003, 10.414, 11.772], [7.202, 4.192, 7.332], [10.064, 4.243, 5.943], [6.744, 5.107, 16.659], [3.862, 5.749, 11.124], [5.148, 2.332, 8.684], [7.341, 6.294, 5.732], [0.371, 0.977, 8.548], [2.909, 3.137, 10.6], [1.96, 10.42, 10.294], [2.702, 7.331, 5.409], [9.688, 4.899, 7.394], [8.979, 2.593, 8.368], [5.714, 4.137, 5.316], [2.336, 6.314, 11.079], [1.859, 4.14, 9.784], [8.339, 5.08, 9.543], [9.943, 1.676, 7.416], [4.643, 6.366, 12.397], [5.21, 1.019, 7.697], [5.904, 8.954, 12.649], [10.007, 0.864, 23.877], [4.587, 9.641, 15.288], [0.569, 9.413, 17.788], [1.258, 3.258, 21.861], [3.01, 4.675, 22.342], [1.258, 2.012, 23.448], [8.263, 7.257, 23.452], [1.295, 3.438, 19.738], [6.51, 4.676, 22.341], [8.228, 8.5, 19.758], [2.22, 1.958, 15.888], [10.483, 5.923, 18.351], [3.544, 4.794, 14.745], [6.554, 8.951, 14.524], [5.639, 0.564, 17.677], [8.269, 8.506, 21.869], [2.465, 8.132, 13.87], [1.259, 5.785, 22.061], [10.01, 9.921, 22.355], [1.261, 8.507, 21.868], [1.201, 0.762, 17.214], [10.295, 4.617, 20.093], [10.014, 8.553, 23.831], [3.009, 8.555, 23.825], [8.259, 2.01, 23.447], [3.007, 3.308, 23.817], [4.079, 3.067, 17.336], [4.326, 1.234, 16.408], [10.008, 3.306, 23.822], [4.758, 0.537, 22.058], [8.39, 9.574, 18.116], [1.908, 7.064, 19.015], [6.556, 9.883, 20.178], [7.692, 2.296, 17.262], [4.582, 3.516, 19.191], [2.217, 3.989, 16.035], [4.761, 5.789, 22.054], [2.855, 9.685, 20.162], [6.507, 3.306, 23.812], [8.106, 2.751, 14.566], [3.007, 9.923, 22.351], [6.209, 6.898, 17.47], [3.014, 6.112, 23.87], [9.98, 7.396, 19.647], [8.261, 0.533, 22.062], [0.588, 4.474, 15.288], [6.642, 3.736, 19.259], [6.303, 4.647, 13.848], [3.009, 0.867, 23.873], [9.135, 4.594, 17.662], [1.257, 0.535, 22.064], [4.756, 3.263, 21.858], [6.508, 9.924, 22.35], [7.28, 6.906, 19.038], [6.511, 6.113, 23.869], [5.092, 7.134, 14.922], [8.265, 3.258, 21.86], [8.262, 5.786, 22.058], [9.398, 8.98, 16.478], [4.642, 10.296, 19.226], [4.757, 2.013, 23.442], [4.762, 7.259, 23.448], [10.01, 6.111, 23.874], [10.01, 4.672, 22.346], [3.034, 4.338, 20.196], [1.261, 7.258, 23.453], [4.711, 8.274, 18.24], [6.512, 8.555, 23.822], [3.07, 0.104, 17.596], [4.76, 8.511, 21.866], [6.506, 0.866, 23.871], [1.058, 8.854, 19.716], [8.31, 1.503, 15.805], [4.821, 5.598, 13.962], [9.828, 0.858, 16.328], [3.856, 4.157, 11.437], [7.631, 10.486, 15.246], [6.313, 2.126, 12.301], [0.3, 9.252, 14.98], [8.978, 5.45, 15.072], [7.325, 7.964, 16.175], [1.508, 4.529, 17.951], [4.23, 1.693, 19.691], [7.522, 4.001, 17.759], [3.394, 7.075, 18.128], [8.185, 1.274, 19.534], [5.379, 2.021, 14.889], [2.776, 7.35, 16.478], [6.444, 2.877, 13.87], [3.587, 8.199, 15.186], [9.891, 9.897, 20.292], [0.741, 1.775, 18.821], [4.494, 5.714, 18.147], [2.29, 2.081, 11.674]]}, "structure_after_r2SCAN": {"cell_angstrom": [10.5, 10.5, 29.0], "elements": "O O O Si O O Si O O Si Si Si O O Si Si O Si O Si O Si Si Si O O Si O Si O O O Si Si O O Si O O Si O O Si O O O O O O O O O O Si O Si Si O O Si O O O O O O O O Si O O O O O O O Hf Hf Hf Hf Hf Hf O Hf O Hf O O O O Hf O Hf O O O Hf O O Hf O O O O O O Hf Hf O O O O Hf Hf O O O O O O O O O O Hf O O O O O Hf Hf Hf Hf O Hf O Hf O O O O O Hf Ge Ge O O O O O Sr O O O Ge Ge Sr O O Ge Ge O O O O", "tags": "1001000010000011101111011111001000101000010000101111001100011000011101012112222121111112122211222211221111112121212121112122212122112222121212211111111111111111111111", "positions_angstrom": [[1.554, 10.34, 12.842], [1.394, 6.51, 7.381], [8.62, 4.161, 5.123], [1.06, 5.548, 10.274], [8.257, 10.079, 8.663], [5.277, 7.773, 5.595], [3.845, 8.242, 6.163], [9.301, 0.424, 6.562], [4.767, 8.344, 10.124], [4.896, 7.31, 8.874], [1.675, 0.043, 8.749], [8.517, 4.153, 8.251], [9.757, 8.275, 7.295], [2.667, 0.768, 7.712], [7.892, 10.244, 10.237], [7.273, 2.422, 11.013], [8.342, 1.208, 10.808], [6.628, 7.547, 6.449], [4.539, 5.919, 9.614], [2.496, 0.46, 11.697], [3.859, 2.216, 9.682], [8.908, 8.011, 12.33], [4.367, 3.67, 6.166], [5.203, 9.455, 11.23], [6.284, 10.316, 10.378], [10.394, 4.951, 11.231], [8.794, 5.1, 11.082], [0.019, 8.136, 12.512], [2.022, 5.938, 5.998], [6.277, 7.185, 8.016], [8.44, 6.459, 11.92], [3.202, 4.806, 6.032], [3.911, 0.792, 6.701], [8.727, 9.536, 7.213], [6.467, 2.651, 9.593], [3.847, 7.892, 7.767], [1.028, 8.951, 13.505], [3.892, 2.138, 5.743], [4.679, 3.568, 7.755], [0.535, 7.675, 8.101], [0.061, 2.708, 6.292], [8.054, 3.748, 11.61], [7.195, 4.681, 5.794], [7.486, 8.92, 6.381], [1.434, 8.998, 8.345], [0.747, 5.16, 5.281], [9.695, 6.798, 16.468], [3.81, 9.864, 5.92], [0.27, 6.759, 9.458], [8.499, 9.027, 11.124], [8.29, 8.273, 13.811], [4.015, 10.411, 11.78], [7.202, 4.192, 7.332], [10.064, 4.243, 5.943], [6.385, 4.842, 16.432], [3.812, 5.76, 11.066], [5.148, 2.332, 8.684], [7.341, 6.294, 5.732], [0.371, 0.977, 8.548], [2.878, 3.132, 10.587], [1.994, 10.426, 10.279], [2.702, 7.331, 5.409], [9.688, 4.899, 7.394], [8.979, 2.593, 8.368], [5.714, 4.137, 5.316], [2.292, 6.321, 10.985], [1.794, 4.108, 9.779], [8.32, 5.089, 9.539], [9.943, 1.676, 7.416], [4.533, 6.39, 12.355], [5.21, 1.019, 7.697], [5.903, 8.81, 12.516], [9.696, 0.581, 23.541], [4.34, 9.481, 15.099], [0.271, 9.143, 17.517], [0.947, 2.975, 21.525], [2.7, 4.392, 22.006], [0.947, 1.729, 23.113], [7.953, 6.974, 23.116], [0.991, 3.113, 19.384], [6.199, 4.393, 22.006], [7.921, 8.25, 19.421], [1.947, 1.738, 15.574], [10.191, 5.66, 18.093], [3.23, 4.673, 14.507], [6.286, 8.836, 14.444], [5.329, 0.398, 17.447], [7.958, 8.223, 21.533], [2.346, 7.994, 13.684], [0.949, 5.502, 21.726], [9.7, 9.638, 22.019], [0.95, 8.224, 21.533], [0.898, 0.435, 16.766], [9.991, 4.298, 19.762], [9.703, 8.27, 23.495], [2.698, 8.272, 23.489], [7.948, 1.727, 23.111], [2.696, 3.024, 23.481], [3.765, 2.877, 17.1], [4.012, 1.069, 16.175], [9.697, 3.023, 23.486], [4.448, 0.254, 21.722], [8.128, 9.275, 17.751], [1.598, 6.789, 18.79], [6.273, 9.633, 19.845], [7.381, 2.106, 17.137], [4.266, 3.253, 18.98], [1.906, 3.755, 15.741], [4.45, 5.506, 21.718], [2.55, 9.418, 19.836], [6.196, 3.023, 23.477], [7.766, 2.662, 14.483], [2.696, 9.64, 22.015], [5.875, 6.65, 17.179], [2.703, 5.829, 23.534], [9.666, 7.138, 19.347], [7.95, 0.25, 21.727], [0.291, 4.191, 14.949], [6.313, 3.575, 19.095], [6.047, 4.554, 13.693], [2.698, 0.584, 23.537], [8.795, 4.398, 17.379], [0.946, 0.252, 21.728], [4.446, 2.98, 21.522], [6.198, 9.641, 22.014], [6.976, 6.651, 18.721], [6.2, 5.83, 23.533], [4.824, 6.953, 14.906], [7.954, 2.974, 21.525], [7.951, 5.503, 21.722], [9.183, 8.664, 16.159], [4.338, 10.068, 18.951], [4.447, 1.73, 23.107], [4.451, 6.976, 23.112], [9.699, 5.828, 23.538], [9.7, 4.39, 22.01], [2.689, 4.085, 19.875], [0.95, 6.975, 23.117], [4.404, 8.043, 17.961], [6.201, 8.272, 23.486], [2.763, -0.168, 17.244], [4.449, 8.228, 21.53], [6.196, 0.583, 23.535], [0.75, 8.598, 19.409], [7.954, 1.35, 15.654], [4.568, 5.483, 13.857], [9.456, 0.609, 16.008], [3.809, 4.174, 11.408], [7.045, 10.518, 15.014], [6.189, 2.091, 12.161], [0.375, 9.273, 14.938], [8.676, 5.146, 14.845], [7.08, 7.719, 15.935], [1.19, 4.276, 17.638], [3.757, 1.436, 19.383], [7.188, 3.82, 17.591], [3.091, 6.824, 17.921], [8.033, 1.028, 19.277], [4.924, 1.962, 14.608], [2.442, 7.161, 16.292], [6.129, 2.784, 13.753], [3.334, 8.044, 15.1], [9.576, 9.643, 19.966], [0.432, 1.494, 18.39], [4.19, 5.476, 17.918], [2.29, 2.077, 11.674]]}, "run_times": ["melt and quench of 2 cells with the learned potential PET-MAD, 64 runs (166 atoms): 2,012 to 7,295 s each on 4 vCPUs (AMD EPYC, Intel Xeon).", "r²SCAN relaxation, 128 runs (166 atoms): 103 to 1,021 s each on 16 vCPUs (AMD EPYC, Intel Xeon).", "HSE06 single point, 4 runs (166 atoms): 735 to 802 s each on 16 vCPUs (AMD EPYC, Intel Xeon)."]}